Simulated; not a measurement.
{"formula": "Ba2Pd(AsO4)2", "space_group": "C2/m", "property": "Seebeck coefficient against doping and temperature", "of": {"carriers": "holes"}, "method": {"name": "Boltzmann equation at a constant relaxation time, on HSE06's bands with spin–orbit coupling, as our own script fitted them to its levels and r²SCAN's", "program": "The DFT code and BoltzTraP2 26.3.1", "known_error": "In our only tests with gaps over 1 eV in r²SCAN, on three oxides and TiCoSb, whose gaps reach 2.2 eV, it fell short of all 14 measured coefficients, typically by a third."}, "notes": ["BoltzTraP2 interpolated the bands from 205 k-points that symmetry leaves distinct, and misses further points near the edges by about 1 meV.", "Each mass is that of one parabolic band with as many holes and the same conductivity or Seebeck coefficient.", "While one sign of carrier conducts, the coefficient depends on how the relaxation time changes with energy, and not on its length. The second set of values has scattering in proportion to the density of states, which in doped crystals missed measurements by more, nearly always falling short, and sometimes had the wrong sign.", "Doping only moves the Fermi level in the static crystal's bands, which is crude at 10²¹ per cm³. Phonon drag and polarons are left out, and whether the crystal can be so doped or so heated isn't calculated.", "The remaining notes are on the crystal's structure and ground state.", "In our tests on compounds of Rh, Ir, Pd, Pt or Au with oxygen or a halogen, the gap in r²SCAN was typically 30 to 50% narrower than HSE06's, which may itself be too wide."], "caution": "Some of these results are doubtful; see the notes after them.", "values": {"net_doping_per_cm3": [1e+18, 1e+19, 1e+20, 1e+21], "seebeck_coefficient_microvolt_per_K": {"300 K": [757, 559, 360, 153], "600 K": [784, 586, 387, 182], "900 K": [800, 602, 403, 200]}, "seebeck_coefficient_with_scattering_by_density_of_states_microvolt_per_K": {"300 K": [785, 586, 388, 180], "600 K": [792, 594, 394, 186], "900 K": [797, 598, 399, 193]}, "seebeck_coefficient_by_axis_microvolt_per_K": {"best conducting": {"300 K": [759, 560, 361, 154], "600 K": [784, 585, 386, 181], "900 K": [798, 600, 401, 198]}, "second": {"300 K": [727, 528, 330, 135], "600 K": [795, 597, 399, 204], "900 K": [829, 631, 432, 235]}, "third": {"300 K": [678, 480, 280, 72], "600 K": [797, 599, 403, 231], "900 K": [861, 662, 465, 274]}}, "conductivity_over_relaxation_time_1e18_per_ohm_m_s": {"300 K": [0.0044, 0.044, 0.44, 4.3], "600 K": [0.0038, 0.038, 0.37, 3.6], "900 K": [0.003, 0.03, 0.3, 2.8]}, "conductivity_over_relaxation_time_by_axis_1e18_per_ohm_m_s": {"best conducting": {"300 K": [0.013, 0.13, 1.3, 12], "600 K": [0.011, 0.11, 1.1, 10], "900 K": [0.0086, 0.086, 0.85, 8.0]}, "second": {"300 K": [0.00042, 0.0042, 0.041, 0.35], "600 K": [0.00033, 0.0033, 0.033, 0.31], "900 K": [0.00029, 0.0029, 0.029, 0.28]}, "third": {"300 K": [0.00012, 0.0011, 0.011, 0.069], "600 K": [6.9e-05, 0.00069, 0.0068, 0.06], "900 K": [6.7e-05, 0.00067, 0.0067, 0.066]}}, "fermi_level_below_the_valence_band_top_eV": {"300 K": [-0.18, -0.12, -0.06, 0.01], "600 K": [-0.39, -0.27, -0.15, -0.02], "900 K": [-0.62, -0.44, -0.26, -0.07]}, "conductivity_mass_in_electron_masses": {"300 K": [6.4, 6.4, 6.4, 6.6], "600 K": [7.5, 7.5, 7.5, 7.9], "900 K": [9.4, 9.4, 9.5, 10]}, "seebeck_mass_in_electron_masses": {"300 K": [7.7, 7.7, 7.6, 6.3], "600 K": [4.8, 4.7, 4.7, 4.1], "900 K": [3.6, 3.6, 3.5, 3.2]}, "highest_power_factor_over_relaxation_time_1e10_W_per_m_K2_s": {"300 K": 10, "600 K": 12, "900 K": 11}, "doping_at_that_power_factor_per_cm3": {"300 K": 7e+20, "600 K": 9e+20, "900 K": 1e+21}, "seebeck_coefficient_at_that_power_factor_microvolt_per_K": {"300 K": 186, "600 K": 196, "900 K": 200}, "gap_of_these_bands_eV": 3.66}, "structure": {"cell": {"a": 12.477, "b": 5.365, "c": 7.104, "beta": 106.21}, "sites": [["Ba", "4i", 0.3284, 0, 0.2849], ["Pd", "2a", 0, 0, 0], ["As", "4i", 0.3644, 0, 0.7946], ["O", "4i", 0.2336, 0, 0.6441], ["O", "4i", 0.4567, 0, 0.6657], ["O", "8j", 0.1268, 0.2488, 0.0512]], "relaxed_in": "r²SCAN", "starting_structure": "a calculated one, made by putting other elements into a structure from the Materials Project or the Crystallography Open Database and relaxing it with the learned potential PET-OMat"}, "ground_state": {"method": "r²SCAN", "program": "dft", "energy_above_hull_meV_per_atom": 13, "magnetic_order": "none"}, "notes_on_the_results": {"notes": ["The holes are so heavy that they may hop rather than move in bands, which the calculation assumes.", "The bands are r²SCAN's, corrected by a fit to HSE06's own levels at 38 k-points. Near the edges the fit misses a point that is left out of it by about 4 meV, on average.", "The bands have a gap of 3.66 eV, against a gap of 1.98 eV in r²SCAN with spin–orbit coupling.", "Within 0.3 eV of their top, the valence bands have maxima at the zone-boundary point k = (0.5, 0.5, 0) (one valley) and at a point near k = (0.99, 0.4, −0.5) (2 valleys, 0.18 eV lower). Here k is in the reciprocal axes of the conventional cell. Valleys with a barrier of under 15 meV between them count as one.", "The values without an axis are for grains of all orientations side by side. In so low a symmetry the axes are the conductivity's principal ones, which are found anew at each doping and temperature. It can conduct under 5% as well along the second and along the third as it does at best, so the coefficient there is of little use.", "The highest power factor is sought among the dopings of 10¹⁷ to 10²¹ per cm³ that give the coefficient the carriers' own sign, and leave the Fermi level within 0.5 eV of the gap. At 900 K it is still rising at one of those limits."]}, "run_times": {"this_property": ["r²SCAN+SOC single point with band energies, 5 runs (13 atoms, 48 k-points): from 13 s (bands at 57 k-points) to 36 s (bands at 79 k-points) on 16 vCPUs, summing to 2.0 min.", "Gaussian-process model of a hybrid's correction to the bands, 3 runs: 1 to 2 s each on 4 vCPUs (AMD EPYC), summing to 4 s.", "HSE06+SOC single point with band energies, 2 runs (13 atoms, 18 k-points, light settings): 59 s (bands at 18 k-points) and 2.4 min (bands at 12 k-points) on 16 vCPUs.", "BoltzTraP2, band interpolation and Boltzmann transport (13 atoms, 5 bands, 205 irreducible k-points): 3 s on 4 vCPUs (AMD EPYC).", "BoltzTraP2, band interpolation and search for valleys (13 atoms, 5 bands, 205 irreducible k-points): 1 s on 4 vCPUs (AMD EPYC).", "Together these used 87 vCPU-minutes."]}}